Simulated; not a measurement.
{"formula": "FeRh5Ga2", "space_group": "I4/mmm", "property": "magnetocrystalline anisotropy and orbital moments", "method": {"name": "r²SCAN with spin–orbit coupling, in the projected form, by second variation, summed by tetrahedra", "program": "dft", "known_error": "On 20 ferromagnetic metals in our tests, given their measured structures and orders, it had the measured easy direction for 16 and the anisotropy constant within a factor of two for 10, but another order can reverse its sign. r²SCAN has no unique form for spins that can tilt. On 60 random magnets with small cells, in the DFT code but with smearing, older PAW data and coarser k-meshes, the spin–orbit part in its multicollinear form, which we trust less, differed from the projected form's by a median of 21%, and had the other sign for 6. In the projected form, second variation came within 10% of self-consistent runs for 56 of the 58 of those that had both."}, "notes": ["The anisotropy field is 2K/M, the magnetic hardness is √(K/μ₀M²), and the bound on the energy product is for a coercivity as large as that field.", "The anisotropy is for 0 K, and includes the dipolar energy. We haven't tested the orbital moments against measurements.", "An element's sites are numbered as they come in the structure.", "The remaining notes are on the crystal's structure and ground state.", "r²SCAN puts the magnetic metals Cr, Fe and Co too low in energy beside many of their compounds, so one that has been made can seem unstable, most of all where that element is among its competing phases.", "r²SCAN can give a metal moments that are too large, or that the real one lacks, and can choose the wrong order."], "caution": "The crystal's structure or ground state is in some doubt; see the notes after the results.", "values": {"anisotropy_constant_MJ_per_m3": 1.13, "anisotropy_energy_meV_per_magnetic_atom": 0.76, "easy_axis": "c", "direction_is_clear_of_the_k_point_error": true, "anisotropy_field_T": 5.7, "magnetic_hardness_parameter": 2.38, "bound_on_the_energy_product_kJ_per_m3": 50, "spin_magnetisation_T": 0.5, "orbital_moments_μB": {"spins along c": {"Fe": 0.056, "Rh1": 0.02, "Rh2": 0.011}, "spins along a": {"Fe": 0.06, "Rh1": 0.007, "Rh2": 0.012}}}, "structure": {"cell": {"a": 3.991, "c": 13.653}, "sites": [["Fe", "2a", 0, 0, 0], ["Rh", "2b", 0, 0, 0.5], ["Rh", "8g", 0, 0.5, 0.1311], ["Ga", "4e", 0, 0, 0.2491]], "relaxed_in": "r²SCAN", "starting_structure": "a calculated one from the Alexandria database"}, "ground_state": {"method": "r²SCAN", "program": "dft", "energy_above_hull_meV_per_atom": 77, "magnetic_order": "ferromagnetic", "kind_of_order_is_decided_in_this_method": false}, "notes_on_the_results": {"notes": ["Spin–orbit coupling is added to the collinear state by second variation. In r²SCAN the spin moments within atomic spheres are Fe 3.49, Rh1 0.39, Rh2 0.24 μB. The magnetic atoms are taken to be those of Fe.", "The easy axis is c. Spins at right angles to it, along a, cost 0.76 meV per magnetic atom more, so K = 1.13 MJ/m³, to within about 0.12 from the k-points and how they are summed.", "In meV per magnetic atom, the energy along a less that along c is made of +0.64 from spin–orbit coupling in second variation with smearing, +0.16 from removing the smearing and −0.04 from the dipolar fields between the atoms (without a sample's shape). Half the change in each element's spin–orbit energy is Fe −0.06, Rh +0.68, Ga +0.00. That splits what two elements cause together equally between them, and would add up to the first part if second order were exact.", "Orbital moments are means over a site's atoms, projected on orthogonalised (Löwdin) atomic orbitals, in second variation, and positive where parallel to the atom's spin.", "The dipolar part is summed over the spin density of the run without spin–orbit coupling. It leaves out each atom's field on itself, taking an atom to be all the points that lie nearest to it.", "In its projected form, r²SCAN sees the spin density only along the direction that is being tested, so a tilt of the spins away from that direction has no exchange field.", "The finest k-mesh has 13,824 points. The directions' energies are summed on it by tetrahedra, which have no smearing but converge more slowly with the k-mesh. The density, the spin and orbital moments and the elements' shares have a Gaussian smearing of 0.1 eV. The PAW data and the cutoff, of 561 eV, are the defaults of the DFT code.", "The remaining notes are on the crystal's structure and ground state.", "The magnetic order is undecided, since the lowest states are too close to rank with confidence."]}, "run_times": {"this_property": ["r²SCAN single point (8 atoms, 512 k-points, spin-polarised): 24 s on 4 vCPUs (Intel Xeon).", "NumPy and SciPy, dipolar sum over the spin density: 5 s on 4 vCPUs (Intel Xeon).", "r²SCAN single point with force-theorem magnetic anisotropy, continued from the converged state, 3 runs (8 atoms, 512 k-points, spin-polarised): from 64 s to 7.6 min (13,824-point k-mesh for the non-self-consistent bands) on 4 vCPUs (Intel Xeon), summing to 12 min.", "Together these used 50 vCPU-minutes."]}}